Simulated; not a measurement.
{"formula": "C30H34", "space_group": "P-1", "property": "spin–orbit splittings at the band edges", "method": {"name": "r²SCAN with spin–orbit coupling", "program": "dft", "known_error": "In our tests on 11 semiconductors with no atom heavier than tellurium, r²SCAN's split-off energies were typically 5% under the measured ones (in Carrier and Wei, arXiv:cond-mat/0403409), while its gaps are usually too narrow, and its spin splittings have had only one test against measurement (Sakano et al., arXiv:1205.3005)."}, "notes": ["The bands, and so the gap, were made self-consistent with spin–orbit coupling, with no atom moved.", "The crystal has an inversion, which with time reversal keeps every level twofold, so no band's spins are split.", "Coordinates of k are in the reciprocal axes of the conventional cell."], "caution": "The crystal's structure or ground state is in some doubt; see the notes after the results.", "structure": {"cell": {"a": 7.402, "b": 9.107, "c": 9.128, "alpha": 108.46, "beta": 107.4, "gamma": 94.6}, "sites": [["C", "2i", 0.0005, 0.471, 0.1439], ["C", "2i", -0.0017, 0.4376, 0.2849], ["C", "2i", 0.0649, 0.7121, 0.7263], ["C", "2i", 0.0642, 0.6563, 0.012], ["C", "2i", 0.0645, 0.6262, 0.155], ["C", "2i", 0.1275, 0.8378, 0.8796], ["C", "2i", 0.127, 0.8105, 0.0185], ["C", "2i", 0.129, 0.7519, 0.3084], ["C", "2i", 0.1857, 0.8625, 0.438], ["C", "2i", 0.2555, 0.0017, 0.5866], ["C", "2i", 0.3214, 0.149, 0.5547], ["C", "2i", 0.3941, 0.2945, 0.7109], ["C", "2i", 0.4309, 0.2612, 0.1993], ["C", "2i", 0.4534, 0.443, 0.6804], ["C", "2i", 0.4816, 0.4094, 0.1651], ["H", "2i", 0.0484, 0.5344, 0.4022], ["H", "2i", 0.0673, 0.7349, 0.6172], ["H", "2i", 0.1411, 0.023, 0.6402], ["H", "2i", 0.1751, 0.9564, 0.8871], ["H", "2i", 0.1748, 0.9067, 0.1364], ["H", "2i", 0.2007, 0.1679, 0.4629], ["H", "2i", 0.281, 0.3114, 0.7662], ["H", "2i", 0.3036, 0.2633, 0.2367], ["H", "2i", 0.3312, 0.4594, 0.5872], ["H", "2i", 0.3751, 0.9819, 0.6794], ["H", "2i", 0.3574, 0.4235, 0.0722], ["H", "2i", 0.4027, 0.1545, 0.0916], ["H", "2i", 0.4349, 0.1284, 0.5009], ["H", "2i", 0.4032, 0.6028, 0.8879], ["H", "2i", 0.4313, 0.5722, 0.3725], ["H", "2i", 0.4498, 0.7477, 0.7006], ["H", "2i", 0.5168, 0.2752, 0.8011]], "relaxed_in": "r²SCAN+rVV10", "starting_structure": "a measured one from the Crystallography Open Database"}, "values": {"r²SCAN_gap_without_the_coupling_eV": 1.71, "r²SCAN_gap_with_the_coupling_eV": 1.71, "valence_top_at": "zone-boundary point k = (0, 0.5, −0.5)", "conduction_bottom_at": "Γ", "valence_spin_splitting_meV": 0, "valence_spin_splitting_coefficient_α_eV_Å": 0, "conduction_spin_splitting_meV": 0, "conduction_spin_splitting_coefficient_α_eV_Å": 0}, "ground_state": {"method": "r²SCAN+rVV10", "program": "dft", "energy_above_hull_meV_per_atom": 145, "magnetic_order": "none"}, "notes_on_the_results": {"notes": ["Without the coupling, neither edge is a threefold level that lies clear of the other bands, so no split-off energy is given.", "The remaining notes are on the crystal's structure and ground state.", "Its volume ends 8% smaller than in the measured structure from which it began. The calculation leaves out thermal and zero-point expansion.", "In our tests on crystals of molecules, so narrow a gap in r²SCAN+rVV10 was typically 25 to 40% narrower than HSE06's, which may itself be too narrow."]}, "run_times": {"this_property": ["r²SCAN single point, 2 runs (64 atoms): 8 s (3×3×3 k-mesh) and 18 s (80 k-points) on 16 vCPUs (Intel Xeon).", "r²SCAN single point with band energies, 2 runs (64 atoms, 3×3×3 k-mesh): 16 s (bands at 59 k-points) and 41 s (bands at 106 k-points) on 16 vCPUs (Intel Xeon).", "r²SCAN+SOC single point with band energies (64 atoms, 3×3×3 k-mesh, with a search for the band edges over many further k-points): 35 s on 16 vCPUs (Intel Xeon).", "Together these used 31 vCPU-minutes."]}}